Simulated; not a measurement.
{"formula": "Ag3PSe4", "space_group": "Pmn2_1", "property": "Seebeck coefficient against doping and temperature", "of": {"carriers": "electrons"}, "method": {"name": "Boltzmann equation at a constant relaxation time, on r²SCAN's bands with spin–orbit coupling", "program": "The DFT code and BoltzTraP2 26.3.1", "known_error": "In our tests on 18 doped crystals with gaps under 1 eV in r²SCAN, it missed 76 measured coefficients by 24 μV/K in the median, and nine in ten by under 100."}, "notes": ["BoltzTraP2 interpolated the bands from 171 k-points that symmetry leaves distinct, and misses further points near the edges by about 2 meV.", "Each mass is that of one parabolic band with as many electrons and the same conductivity or Seebeck coefficient. Those are of the electrons alone, and count the undoped crystal's own among them.", "The values without an axis are for grains of all orientations side by side.", "While one sign of carrier conducts, the coefficient depends on how the relaxation time changes with energy, and not on its length. The second set of values has scattering in proportion to the density of states, which in doped crystals missed measurements by more, nearly always falling short, and sometimes had the wrong sign.", "Doping only moves the Fermi level in the static crystal's bands, which is crude at 10²¹ per cm³. Phonon drag and polarons are left out, and whether the crystal can be so doped or so heated isn't calculated.", "The remaining notes are on the crystal's structure and ground state.", "r²SCAN puts Cu's and Ag's filled d levels too high, so such a compound's gap is typically 0.6 to 1.1 eV too narrow, and can close."], "caution": "Some of these results are doubtful; see the notes after them.", "values": {"net_doping_per_cm3": [1e+18, 1e+19, 1e+20, 1e+21], "seebeck_coefficient_microvolt_per_K": {"300 K": [-280, -112, -34, null], "600 K": [-375, -190, -80, null], "900 K": [-406, -257, -128, null]}, "seebeck_coefficient_with_scattering_by_density_of_states_microvolt_per_K": {"300 K": [-227, -71, 3, null], "600 K": [-313, -131, 0, null], "900 K": [-356, -178, -22, null]}, "seebeck_coefficient_by_axis_microvolt_per_K": {"a": {"300 K": [-281, -114, -39, null], "600 K": [-379, -194, -93, null], "900 K": [-401, -269, -147, null]}, "b": {"300 K": [-282, -114, -35, null], "600 K": [-377, -192, -78, null], "900 K": [-426, -256, -121, null]}, "c": {"300 K": [-277, -109, -25, null], "600 K": [-367, -181, -58, null], "900 K": [-390, -238, -100, null]}}, "conductivity_over_relaxation_time_1e18_per_ohm_m_s": {"300 K": [0.14, 1.3, 9.3, null], "600 K": [0.13, 1.2, 8.6, null], "900 K": [0.13, 1.0, 7.5, null]}, "conductivity_over_relaxation_time_by_axis_1e18_per_ohm_m_s": {"a": {"300 K": [0.16, 1.5, 12, null], "600 K": [0.15, 1.4, 11, null], "900 K": [0.16, 1.3, 10, null]}, "b": {"300 K": [0.14, 1.3, 9.6, null], "600 K": [0.13, 1.2, 8.9, null], "900 K": [0.13, 1.0, 7.6, null]}, "c": {"300 K": [0.12, 1.1, 6.5, null], "600 K": [0.11, 0.98, 5.9, null], "900 K": [0.1, 0.8, 5.0, null]}}, "undoped_seebeck_coefficient_microvolt_per_K": {"600 K": -493, "900 K": -341}, "undoped_seebeck_coefficient_with_scattering_by_density_of_states_microvolt_per_K": {"600 K": -672, "900 K": -436}, "undoped_seebeck_coefficient_by_axis_microvolt_per_K": {"a": {"600 K": -367, "900 K": -265}, "b": {"600 K": -673, "900 K": -462}, "c": {"600 K": -495, "900 K": -328}}, "undoped_conductivity_over_relaxation_time_1e18_per_ohm_m_s": {"600 K": 0.0021, "900 K": 0.054}, "undoped_conductivity_over_relaxation_time_by_axis_1e18_per_ohm_m_s": {"a": {"600 K": 0.0027, "900 K": 0.071}, "b": {"600 K": 0.0019, "900 K": 0.049}, "c": {"600 K": 0.0018, "900 K": 0.042}}, "undoped_carriers_of_each_sign_per_cm3": {"600 K": 1.4e+16, "900 K": 4.3e+17}, "fermi_level_above_the_conduction_band_bottom_eV": {"300 K": [-0.01, 0.08, 0.32, null], "600 K": [-0.09, 0.05, 0.3, null], "900 K": [-0.19, -0.01, 0.25, null]}, "conductivity_mass_in_electron_masses": {"300 K": [0.2, 0.21, 0.3, null], "600 K": [0.22, 0.23, 0.33, null], "900 K": [0.26, 0.27, 0.37, null]}, "seebeck_mass_in_electron_masses": {"300 K": [0.19, 0.19, 0.25, null], "600 K": [0.2, 0.2, 0.3, null], "900 K": [0.23, 0.24, 0.35, null]}, "highest_power_factor_over_relaxation_time_1e10_W_per_m_K2_s": {"300 K": 3.8, "600 K": 12, "900 K": 19}, "doping_at_that_power_factor_per_cm3": {"300 K": 4e+20, "600 K": 5e+20, "900 K": 5e+20}, "seebeck_coefficient_at_that_power_factor_microvolt_per_K": {"300 K": -41, "600 K": -70, "900 K": -91}, "with_a_coefficient_of_at_least_100_microvolt_per_K": {"highest_power_factor_over_relaxation_time_1e10_W_per_m_K2_s": {"300 K": 1.7, "600 K": 4.8, "900 K": 18}, "doping_at_that_power_factor_per_cm3": {"300 K": 7e+18, "600 K": 4e+19, "900 K": 4e+20}, "seebeck_coefficient_at_that_power_factor_microvolt_per_K": {"300 K": -131, "600 K": -102, "900 K": -100}}, "gap_of_these_bands_eV": 0.83}, "structure": {"cell": {"a": 7.959, "b": 7.343, "c": 6.674}, "sites": [["Ag", "2a", 0, 0.1622, 0], ["Ag", "4b", 0.2045, 0.2793, 0.3778], ["P", "2a", 0, 0.7984, 0.4077], ["Se", "2a", 0, 0.0645, 0.5694], ["Se", "2a", 0, 0.8105, 0.0744], ["Se", "4b", 0.2252, 0.6372, 0.5032]], "relaxed_in": "r²SCAN", "starting_structure": "a calculated one from the Materials Project"}, "ground_state": {"method": "r²SCAN", "program": "dft", "energy_above_hull_meV_per_atom": 2, "magnetic_order": "none"}, "notes_on_the_results": {"notes": ["The undoped crystal's own electrons and holes change the coefficient by 10 μV/K or more up to 10¹⁸ per cm³ at 900 K, and the second set's often at heavier doping and lower temperature too. Those values hang on the gap, and on giving electrons and holes the same relaxation time. r²SCAN usually makes a gap too narrow. HSE06 gives these bands a gap of 1.40 eV.", "The bands have a gap of 0.83 eV, against a gap of 0.84 eV without spin–orbit coupling.", "Within 0.3 eV of their bottom, the conduction bands have minima at Γ (one valley).", "The undoped values hang on the gap, and the coefficient above all on the assumption that electrons and holes have the same relaxation time. At 600 K they hold only for a perfect crystal, since a real one's defects can outnumber so few carriers. At 300 K the gap is too wide for the sums to give them.", "A null Seebeck coefficient at one doping is where the Fermi level would lie over 0.5 eV beyond the gap, which wasn't calculated.", "The highest power factor is sought among the dopings of 10¹⁷ to 10²¹ per cm³ that give the coefficient the carriers' own sign, and leave the Fermi level within 0.5 eV of the gap. At 300 and 600 K it is still rising at one of those limits. At 300, 600 and 900 K its coefficient is under 100 μV/K in size, so the carriers' own conduction of heat would leave a poor thermoelectric.", "The remaining notes are on the crystal's structure and ground state.", "The crystal's relaxation moved far from the starting structure."]}, "run_times": {"this_property": ["r²SCAN+SOC single point with band energies, 3 runs (16 atoms, 48 k-points): from 62 s (bands at 30 k-points) to 2.1 min (bands at 93 k-points) on 16 vCPUs (AMD EPYC), summing to 4.8 min.", "BoltzTraP2, band interpolation and Boltzmann transport (16 atoms, 22 bands, 171 irreducible k-points): 5 s on 4 vCPUs (Intel Xeon).", "BoltzTraP2, band interpolation and search for valleys (16 atoms, 22 bands, 171 irreducible k-points): 2 s on 4 vCPUs (Intel Xeon).", "Together these used 77 vCPU-minutes."]}}